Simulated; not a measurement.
{"formula": "Ba2In5P5", "space_group": "Pnma", "property": "surface energy and band edges", "of": {"face": "(1 0 2)", "termination": "2 In, with 2 P at 0.72 Å beneath it as cut"}, "method": {"name": "r²SCAN+rVV10 on a slab, with HSE06 for the band edges that are marked so", "program": "dft", "known_error": "In our tests on ten faces, ionisation energies were on average 0.4 eV off in HSE06 and 0.8 in r²SCAN, and up to 1.1 and 1.7 too low (MgO), and seven faces' affinities 0.3 and 0.4 eV off on average, and up to 0.9 and 1.2; the surface energy is untested."}, "notes": ["The cut isn't flat, but goes round some atoms.", "The cut breaks 7.4 Ba–P (3.27 to 3.39 Å) and 4.9 In–P (2.59 to 2.71 Å) bonds per nm², for the two new faces together.", "The slab is bare and stoichiometric. A learned potential (PET-OMat) chose its cut and starting positions, from which r²SCAN+rVV10 relaxed it, with its middle held. A reconstruction may have been missed."], "caution": "The crystal's structure or ground state is in some doubt; see the notes after the results.", "structure": {"cell": {"a": 17.316, "b": 4.17, "c": 17.519}, "sites": [["Ba", "4c", 0.0196, 0.25, 0.1216], ["Ba", "4c", 0.0415, 0.25, 0.63], ["In", "4c", 0.1576, 0.25, 0.3102], ["In", "4c", 0.1717, 0.25, 0.9412], ["In", "4c", 0.2897, 0.25, 0.6258], ["In", "4c", 0.3134, 0.25, 0.2767], ["In", "4c", 0.3298, 0.25, 0.9725], ["P", "4c", 0.084, 0.25, 0.4412], ["P", "4c", 0.1046, 0.25, 0.8088], ["P", "4c", 0.3025, 0.25, 0.1249], ["P", "4c", 0.3849, 0.25, 0.5116], ["P", "4c", 0.3917, 0.25, 0.7353]], "relaxed_in": "r²SCAN+rVV10", "starting_structure": "a measured one from the Crystallography Open Database", "slab": {"atoms": 144, "thickness_A": 23.4, "surface_cell": {"a": 4.17, "b": 38.81, "gamma": 90.0}}}, "values": {"surface_energy_J_per_m2": 0.67, "ionisation_energy_eV": 3.58, "electron_affinity_eV": 2.99, "ionisation_energy_hse06_eV": 3.63, "electron_affinity_hse06_eV": 2.78, "gap_at_face_eV": 0.59, "tensile_surface_stress_averaged_over_directions_N_per_m": 0.4, "outer_atoms_move_out_from_slab_middle_A": {"In": {"least": -0.6, "greatest": -0.45}}}, "ground_state": {"method": "r²SCAN+rVV10", "program": "dft", "energy_above_hull_meV_per_atom": 0, "magnetic_order": "none"}, "notes_on_the_results": {"notes": ["The remaining notes are on the crystal's structure and ground state.", "At its size, the gap in r²SCAN+rVV10 is typically 20 to 40% too narrow, by our tests, and can be under half the real one."]}, "run_times": {"this_property": ["The learned potential PET-OMat, first guess at the structure, which DFT may not use (48 atoms): 15 s on 4 vCPUs (AMD EPYC).", "The learned potential PET-OMat, screening and relaxations of candidate slabs, 4 runs: from 2.3 min (at most 128 atoms, 1 face) to 11 min (at most 200 atoms, 4 faces) on 16 vCPUs (AMD EPYC), summing to 25 min.", "r²SCAN+rVV10 relaxation in a fixed cell, 7 runs (cell with vacuum): from 55 s (48 atoms, 12 k-points, 6 steps) to 3.7 min (96 atoms, 12 k-points, 6 steps) on 16 vCPUs (AMD EPYC), summing to 17 min.", "r²SCAN+rVV10 relaxation in a fixed cell (48 atoms, 12 k-points, cell with vacuum, 4 steps): 5 s on one H100 GPU.", "r²SCAN+rVV10 single point, 2 runs: 4 s (48 atoms, 35 k-points) and 5 s (96 atoms, 7 k-points, cell with vacuum) on one H100 GPU.", "r²SCAN+rVV10 single point, 12 runs: from 13 s (48 atoms, 4 k-points, cell with vacuum) to 9.7 min (96 atoms, 52 k-points, cell with vacuum) on 16 vCPUs, summing to 24 min.", "r²SCAN+rVV10 single point, 4 runs (48 atoms): from 44 s (28 k-points) to 1.8 min (14 k-points, cell with vacuum) on 4 vCPUs, summing to 4.9 min.", "r²SCAN+rVV10 single point with band energies, 5 runs: from 22 s (48 atoms, 24 k-points, bands at 1 k-point) to 7.4 min (144 atoms, 7 k-points, bands at 15 k-points, cell with vacuum) on 16 vCPUs, summing to 23 min.", "HSE06 single point with band energies (48 atoms, 5 k-points, bands at 1 k-point): 36 s on 32 vCPUs (AMD EPYC).", "HSE06 single point, 4 runs (4 k-points, cell with vacuum): from 74 s (48 atoms) to 11 min (96 atoms) on 16 vCPUs (AMD EPYC), summing to 16 min.", "Together these used 29 vCPU-hours and 13 s of an H100.", "These runs were for 4 cuts of its faces together."]}}